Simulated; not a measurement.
{"formula": "Sc6SnAs2Te3", "space_group": "C2/m", "property": "Bader charges", "method": {"name": "r²SCAN, with Bader's analysis of the density", "program": "our DFT code", "known_error": "In our tests on over 100 crystals, our DFT code's and VASP's mean charges of an element differed by 0.01 e in the median, and by about 0.3 e at most, in perchlorates, where our DFT code's match a calculation with all the electrons."}, "notes": ["Sites are numbered by element in the order of the structure's list, and are given only where an element's atoms differ by 0.05 e or more.", "A Bader charge is not an oxidation state: in a salt it's usually smaller, and in an alloy it also counts how the atoms share the space.", "Our own script averages the atoms' charges, and gives any maximum of the density on a bond between two like atoms of a non-metal or metalloid to those atoms.", "Electrons between the atoms, as in an electride, count as an atom's unless the density has a maximum there.", "The values leave out spin–orbit coupling."], "structure": {"cell": {"a": 17.795, "b": 4.038, "c": 8.212, "beta": 103.94}, "sites": [["Sc", "4i", 0.1659, 0, 0.1108], ["Sc", "4i", 0.1757, 0, 0.5666], ["Sc", "4i", 0.4904, 0, 0.752], ["Sn", "2a", 0, 0, 0], ["As", "4i", 0.332, 0, 0.6626], ["Te", "2c", 0, 0, 0.5], ["Te", "4i", 0.335, 0, 0.1666]], "relaxed_in": "r²SCAN", "starting_structure": "a calculated one from the Alexandria database"}, "values": {"mean_charges_e": {"Sc": 1.59, "Sn": -1.74, "As": -1.88, "Te": -1.35}, "charges_of_unlike_sites_e": {"Sc1": 1.6, "Sc2": 1.62, "Sc3": 1.55}, "mean_basin_volumes_Å3": {"Sc": 12.1, "Sn": 36.7, "As": 32.1, "Te": 37.7}}, "ground_state": {"method": "r²SCAN", "program": "our DFT code", "energy_above_hull_meV_per_atom": 45, "magnetic_order": "none"}, "run_times": {"this_property": ["Our DFT code, r²SCAN single point with Bader charges (12 atoms, 288 k-points): 17 s on 16 vCPUs (AMD EPYC)."]}}